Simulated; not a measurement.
{"formula": "HfZr2Ni", "space_group": "Cmcm", "property": "plasma frequency and Fermi velocity", "method": {"name": "r²SCAN", "program": "The DFT code and BoltzTraP2 26.3.1", "known_error": "In our tests on 28 metals, its plasma frequencies missed the measured ones by 13% in the median and were mostly too high, most of all in the magnets Fe and FeSn, at 1.7 and 2.6 times the measured."}, "notes": ["BoltzTraP2 interpolated the bands from 599 irreducible k-points. The sums over the Fermi surface are at 300 K, without spin–orbit coupling. The plasma frequency is Drude's, unscreened. All electrons are taken to have one mean free path λ, which isn't calculated. Correlations that make electrons heavier are left out."], "structure": {"cell": {"a": 3.213, "b": 10.647, "c": 9.18}, "sites": [["Hf", "4c", 0, 0.0806, 0.25], ["Zr", "8f", 0, 0.3679, 0.0523], ["Ni", "4c", 0, 0.773, 0.25]], "relaxed_in": "r²SCAN", "starting_structure": "a calculated one from the Alexandria database"}, "values": {"plasma_frequency_eV": 2.65, "rms_fermi_velocity_1e5_m_per_s": 2.15, "resistivity_times_mean_free_path_1e-16_ohm_m2": 16.7, "lowest_plasma_frequency_eV": 2.26, "highest_plasma_frequency_eV": 2.99, "resistivity_times_mean_free_path_along_best_axis_1e-16_ohm_m2": 13.6, "resistivity_times_mean_free_path_along_worst_axis_1e-16_ohm_m2": 22.0}, "ground_state": {"method": "r²SCAN", "program": "dft", "energy_above_hull_meV_per_atom": 21, "magnetic_order": "none"}, "notes_on_the_results": {"notes": ["The plasma frequency is 2.99 eV along a, 2.66 along c and 2.26 along b, with a root mean square of 2.65. On their own k-mesh, these sums have 1.14 states per eV and atom at the Fermi level.", "The resistivity times λ is 13.6 × 10⁻¹⁶ Ω m² along a, 16.5 along c and 22.0 along b, with a harmonic mean of 16.7."]}, "run_times": {"this_property": ["r²SCAN single point with band energies (8 atoms, 288 k-points, bands at 96 k-points): 25 s on 4 vCPUs (AMD EPYC).", "r²SCAN single point with band energies, 4 runs (8 atoms, 288 k-points): from 11 s (bands at 238 k-points) to 20 s (bands at 320 k-points) on 16 vCPUs (AMD EPYC), summing to 65 s.", "BoltzTraP2, band interpolation and Boltzmann transport, 3 runs (8 atoms, 8 bands): from 4 s (96 irreducible k-points) to 6 s (599 irreducible k-points) on 4 vCPUs (AMD EPYC), summing to 15 s.", "Together these used 20 vCPU-minutes."]}}